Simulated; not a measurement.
{"formula": "K2Cu(SO4)Cl2", "space_group": "Pnma", "property": "lattice thermal conductivity", "of": {"temperature_K": 600}, "method": {"name": "the phonons' Boltzmann equation with three-phonon, four-phonon and isotope scattering but none by spins, and wave-like tunnelling between branches, on forces from r²SCAN", "program": "The DFT code, phono3py 4.13 and FourPhonon 1.3, with our own scripts for the force constants", "known_error": "In our tests near 300 K, some in PBEsol, crystals that were too anharmonic for this method or had imaginary modes came out at 0.3 to 4 times the measured value."}, "notes": ["The forces are those of the ferromagnetic state that was calculated, at 0 K. Heat that the spins carry is left out, and so is their scattering of phonons. That scattering would lower the lattice's part, above all where the spins are disordered. In our test at 300 K, MnF₂, MnO and MnTe, and NiO and Fe₂O₃ with a U, came out at 0.7 to 1.4 times their measured conductivities, but Cr₂O₃ at 3.4 times.", "An element's sites are numbered in the order in which the structure lists them.", "Wavevectors q are in the reciprocal axes of the conventional cell.", "The remaining notes are on the crystal's structure and ground state.", "r²SCAN can choose the wrong magnetic order, or give one to a crystal that really has none."], "caution": "Some of these results are doubtful; see the notes after them.", "values": {"conductivity_W_per_m_K": null}, "structure": {"cell": {"a": 7.739, "b": 6.073, "c": 16.37}, "sites": [["K", "4c", 0.1173, 0.25, 0.2138], ["K", "4c", 0.1187, 0.25, 0.5949], ["Cu", "4c", 0.1199, 0.25, 0.9607], ["S", "4c", 0.1294, 0.25, 0.8017], ["Cl", "4c", 0.3389, 0.25, 0.0509], ["Cl", "4c", 0.3982, 0.25, 0.4521], ["O", "4c", 0.2758, 0.25, 0.8626], ["O", "4c", 0.4734, 0.25, 0.6425], ["O", "8d", 0.1325, 0.0516, 0.7511]], "relaxed_in": "r²SCAN", "starting_structure": "a measured one from the Crystallography Open Database"}, "ground_state": {"method": "r²SCAN", "program": "dft", "energy_above_hull_meV_per_atom": 0, "magnetic_order": "ferromagnetic", "kind_of_order_is_decided_in_this_method": false}, "notes_on_the_results": {"notes": ["The conductivity isn't settled, since the calculation gives its phonons a mean width of 25.1% of their frequencies, counting none as over 100%, which is too wide for the method, whose limit is 8%. That width may be the method's error, since the crystal has stiff bonds, with phonons up to 1231 cm⁻¹, and where such bonds swing, as in a molecular ion, this method can overstate four-phonon scattering. Without four-phonon scattering, whose calculated rates are unsure once they are so high, the mean width would be 7.3%. The fitted force constants give no imaginary phonon.", "The solution itself came to 0.53 W/(m K), as a mean over directions. That and the figures below may be far off, and count as no values. In our tests, crystals that were too anharmonic mostly came out at 0.4 to 0.9 times their measured conductivities, but CuI at 4 times. The force constants were fitted to the forces in 36 randomly displaced supercells, with Born charges found by perturbation theory with PBEsol+U, on the crystal as relaxed in that, with a U of 7 eV on Cu.", "By direction, the solution came to 0.45 W/(m K) along a, 0.55 along b and 0.61 along c.", "The heat capacity is 1.97 MJ/(m³ K). In displacements as large as classical thermal motion's, the cubic forces are 21% of the harmonic ones. The strongest bonds set that figure, which says little of a loosely held atom. Over all the modes, most of which carry little heat, the phonons' widths are on average 25.1% of their frequencies, and would be 7.3% without four-phonon scattering. Four-phonon collisions make 49% of the scattering of those that carry the heat.", "Half of the heat is carried by phonons below 32 cm⁻¹, and nine tenths below 148, in a spectrum that reaches 1231 and whose widest gap runs from 648 to 952. Half is carried by free paths of over 3.3 nm, in modes that hold 0.59% of the heat capacity. Half is carried by phonons that are faster than 1.7 km/s, and half by those that live longer than 1.2 ps. These medians follow whichever modes still carry the heat, so more scattering can raise them.", "By frequency, in steps of 100 cm⁻¹ from zero, the shares of the heat are 85, 8, 0, 1, 0 and 3%, with 3% above 600. By branch, counted from the lowest at each wavevector, the first 6 carry 26, 21, 10, 5, 7 and 1%, and the other 114 together 31%.", "These are the 8 modes with the largest shares of the heat on this mesh of 105 wavevectors, each with its number of equivalent wavevectors, its frequency, speed and lifetime, and their joint share: branch 1 at q = (0, 1/7, 0), ×2, 13 cm⁻¹, 1.8 km/s, 13 ps, 6.1%; branch 2 at q = (0, 0, 1/3), ×2, 13 cm⁻¹, 1.9 km/s, 9.3 ps, 4.6%; branch 5 at q = (1/5, 0, 1/3), ×4, 38 cm⁻¹, 3.2 km/s, 1.1 ps, 3.2%; branch 2 at q = (1/5, 1/7, 1/3), ×8, 28 cm⁻¹, 1.9 km/s, 1.8 ps, 3.1%; branch 2 at q = (1/5, 0, 0), ×2, 17 cm⁻¹, 1.9 km/s, 5.0 ps, 3.1%; branch 1 at q = (1/5, 1/7, 0), ×4, 21 cm⁻¹, 1.8 km/s, 3.6 ps, 3.0%; branch 1 at q = (1/5, 1/7, 1/3), ×8, 24 cm⁻¹, 1.8 km/s, 2.0 ps, 2.9%; branch 2 at q = (1/5, 0, 1/3), ×4, 24 cm⁻¹, 2.2 km/s, 2.1 ps, 2.6%. The modes nearest Γ also stand for the longer waves that the mesh misses, so their shares, and those of the lowest frequencies, depend on the mesh. The four-phonon rates are sampled at random, so the lifetime and share of a mode that is scattered mostly that way can be far off.", "It would be 41% higher without four-phonon scattering, the same with one isotope of each element, and the same by relaxation times, which treat every collision as resisting the flow. Tunnelling between modes gives 76% of it, or 0.41 W/(m K), which is left out of the shares of the heat above. Our own correction for the longest sound waves, which phono3py's mesh samples poorly, gives 5% of the conductivity. In grains of 100 nm, whose walls scatter every phonon, it is 0.53 W/(m K), or 100% as much. That includes 0.41 W/(m K) of tunnelling, which was calculated again with the walls' scattering added to the modes' widths. Of the heat in those grains, tunnelling aside, half is carried below 32 cm⁻¹ and nine tenths below 159, and the lowest three branches carry 55%. With tunnelling, the conductivity within such a grain is 0.44 W/(m K) along a, 0.54 along b and 0.60 along c. Tunnelling isn't calculated again for the mean values without four-phonon scattering and with one isotope of each element, but is held at 0.41 W/(m K).", "By the fitted force constants, the lowest optical mode at Γ is 32 cm⁻¹, moving the atoms mostly along b, with 58% of its kinetic energy on Cu, 16% on O and 12% on Cl (11% on Cl1); and the lowest mode of the waves that double the cell, at q = (0, 0, 1/2), is 18 cm⁻¹, moving the atoms mostly along b, with 24% of its kinetic energy on K (12% on K2 and 12% on K1), 24% on Cu, 22% on Cl (11% on Cl1 and 10% on Cl2) and 21% on O. Under 40 cm⁻¹ the fit can be off by tens of cm⁻¹, and can hide a weak instability. A mode can be low because its atoms are heavy, so these shares needn't show which atom is held most loosely.", "At 600 K its phonons are strongly damped. Heat then also shifts their frequencies, which is left out, and can change the value by a third or more. The widths and the four-phonon share may be too high, and the conductivity too low, since the crystal has stiff bonds, with phonons up to 1231 cm⁻¹, and where such bonds swing, as in a molecular ion, this method can overstate four-phonon scattering.", "A separate calculation of its harmonic spectrum, by frozen waves, found no imaginary mode at its own wavevectors.", "The remaining notes are on the crystal's structure and ground state.", "The magnetic order is undecided, since the lowest states are too close to rank with confidence.", "The gap depends on the order: in r²SCAN and on the same k-points, another state, with opposed spins and no net moment, has a gap that is 0.09 eV wider.", "Without a U, the gap in r²SCAN of a compound with moments on an open d shell can be several times too narrow."]}, "run_times": {"this_property": ["Drawing of randomly displaced supercells: 3 s on 4 vCPUs (AMD EPYC).", "r²SCAN single point, 40 runs (spin-polarised): from 25 s (160 atoms, 2 k-points) to 4.2 min (200 atoms, 2×2×2 k-mesh) on 16 vCPUs, summing to 59 min.", "PBEsol+U single point, 2 runs (40 atoms, 12 k-points, spin-polarised): 28 s each on 4 vCPUs (AMD EPYC).", "PBEsol+U single point (40 atoms, 60 k-points, spin-polarised): 31 s on 16 vCPUs (AMD EPYC).", "PBEsol+U search for the lowest filling of the orbitals (40 atoms, 4 k-points, spin-polarised, light settings): 28 s on 4 vCPUs (AMD EPYC).", "PBEsol+U relaxation (40 atoms, 12 k-points, spin-polarised, 5 steps): 18 s on 16 vCPUs (AMD EPYC).", "PBEsol+U single point with band energies, 3 runs (40 atoms, 60 k-points, spin-polarised): from 36 s (bands at 17 k-points) to 54 s (bands at 34 k-points) on 16 vCPUs (AMD EPYC), summing to 2.3 min.", "PBEsol+U DFPT permittivity and Born charges with their ground state (40 atoms, 24 k-points, further k-points of its own for the field's response, spin-polarised): 2.0 min on 16 vCPUs (AMD EPYC).", "phono3py and FourPhonon, phonon Boltzmann transport with three-phonon scattering and randomly sampled four-phonon processes, after a fit of force constants to given forces (40 atoms, 105 three-phonon q-points): 7.0 min on 16 vCPUs (AMD EPYC).", "Together these used 19 vCPU-hours."]}}